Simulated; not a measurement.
{"formula": "Ce3AlTiS7", "space_group": "P6_3", "property": "a calculation that gave no result", "of": {"calculation": "relaxation and ground state"}, "method": {"name": "r²SCAN", "program": "dft"}, "structure": {"cell": {"a": 10.076, "c": 6.111}, "sites": [["Ce", "6c", 0.1384, 0.3682, 0], ["Al", "2b", "1/3", "2/3", 0.425], ["Ti", "2a", 0, 0, 0.3062], ["S", "2b", "1/3", "2/3", 0.7914], ["S", "6c", 0.0878, 0.2288, 0.5581], ["S", "6c", 0.0972, 0.5811, 0.2746]], "relaxed_in": null, "starting_structure": "a calculated one from the Materials Project"}, "notes_on_the_results": {"notes": ["It was stopped before it finished."]}, "run_times": {"relaxation_and_ground_state": ["The learned potential PET-MAD, first guess at the structure, which DFT may not use (24 atoms): 19 s on 4 vCPUs (AMD EPYC).", "r²SCAN single point (24 atoms, 36 k-points, spin-polarised): 13 min on 4 vCPUs (AMD EPYC).", "r²SCAN single point, 37 runs: from 36 s (24 atoms, 96 k-points, light settings) to 2.7 h (96 atoms, 24 k-points, spin-polarised, light settings) on 16 vCPUs (AMD EPYC), summing to 21 h.", "r²SCAN single point (24 atoms, 288 k-points, spin-polarised): 88 min on 32 vCPUs (AMD EPYC).", "r²SCAN relaxation, with its SCF unconverged, 10 runs (spin-polarised): from 2.8 min (24 atoms, 45 k-points) to 23 min (48 atoms, 24 k-points) on 16 vCPUs, summing to 91 min.", "r²SCAN relaxation, 6 runs (24 atoms, spin-polarised): from 19 min (45 k-points, 7 steps) to 49 min (112 k-points, 13 steps) on 16 vCPUs (AMD EPYC), summing to 3.0 h.", "r²SCAN relaxation, 2 runs (spin-polarised): 71 min (24 atoms, 288 k-points, 5 steps) and 91 min (48 atoms, 24 k-points, 6 steps) on 32 vCPUs (AMD EPYC).", "r²SCAN single point, with its SCF unconverged, 6 runs (spin-polarised): from 9.2 min (24 atoms, 96 k-points, light settings) to 1.9 h (96 atoms, 24 k-points, light settings) on 16 vCPUs (AMD EPYC), summing to 4.2 h.", "r²SCAN single point, with its SCF unconverged (48 atoms, 144 k-points, spin-polarised): 42 min on 32 vCPUs (AMD EPYC).", "r²SCAN single point, stopped by an error (24 atoms, 96 k-points, spin-polarised, light settings): 15 min on 16 vCPUs (AMD EPYC).", "r²SCAN single point, out of memory, 2 runs (spin-polarised): 2 s (96 atoms, 24 k-points, light settings) and 5 s (48 atoms, 144 k-points) on 32 vCPUs (AMD EPYC).", "r²SCAN relaxation, stopped by an error (48 atoms, 24 k-points, spin-polarised): 92 min on 32 vCPUs (AMD EPYC).", "Together these used 681 vCPU-hours."]}}